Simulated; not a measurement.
{"material": "amorphous La₀.₆Si₀.₄O₁.₀₃N₀.₄₄ on GaN", "family": "amorphous insulators on GaN and silicon carbide", "design": {"channel": "GaN", "host": "La", "guest": "Si", "share": 0.4, "nitrogen": 0.3}, "what": "one periodic stack of amorphous La₀.₆Si₀.₄O₁.₀₃N₀.₄₄ and GaN(0001), with two interfaces", "formula": "Ga120La27H18N143O51Si18", "method": "Quenched from the melt with the learned potential PET-MAD, and partly relaxed in r²SCAN with the channel's inner planes held. The barriers use this stack's line-up, HSE06 edges for the channel, and dielectric-dependent PBE0 edges for the vibrating glass. The channel is two mirrored halves, whose backs are capped with hydrogen and face each other across a gap.", "check_against_measurements": {"summary": "Barriers for holes were compared with 18 photoemission values from three groups, mostly of simple oxides on GaN. A change of insulator within one group's values was 0.63 eV off, against 1.03 eV for predicting no change, but among the metal oxides alone it was hardly better than predicting no change. Barriers for electrons failed the same check (1.6 eV off, no better than no change), and oxynitrides, the interface's own dipole and the other properties are unchecked.", "properties": {"barrier for holes": {"bar": "missed, with an error in a change of 0.63 eV, where 0.5 was allowed and predicting no change gives 1.03", "least_change_taken_as_resolved": "0.65 eV"}}, "failed": {"barrier for electrons": "an error in a change of 1.63 eV, against a bar of 0.50 and 1.60 for predicting no change"}}, "known_limit": "Against 12 measured cases on GaN and SiC, ten of this method's conduction edges were within about 0.8 eV, as often high as low. MgO's was about 3 eV too low, and that of an oxide of Al and Ti 1.5 eV too high. So a change in the barrier for electrons between insulators was no better than predicting none.", "caveats": ["By our own rule, a cell is partly crystallised if its cations' strongest Bragg peak is over half a perfect crystal's. Glassy ones have 0.15 to 0.4 of it, and some lie between.", "The hybrid's gaps of these glasses can miss those of real films by about 2 eV either way. Silica's is 9.9 eV against a measured 8.9 (Afanas'ev and Stesmans, 2000), and MgO's barriers on GaN are 2.3 eV for holes and 0.1 for electrons, against a measured 1.2 and 2.8 (Supardan and colleagues, 2019)."], "against_photoemission": "This very pair wasn't compared. In the check's La₂O₃ on GaN, the barrier for holes is 0.97 eV below one group's measured value. Nitrogen moves the valence edge, and this design may miss by another amount.", "quench_ps": 13.8, "partly_crystallised": false, "strongest_bragg_peak_of_the_cations": 0.25, "barriers_ev": {"electrons": 1.584, "holes": -0.327}, "r2scan_gap_at_one_k_point_ev": 0.903, "largest_force_left_ev_angstrom": 0.579, "structure_from_learned_potential": {"lattice_angstrom": [[9.567, 5.524, 0.0], [-9.567, 5.524, 0.0], [0.0, 0.0, 47.675]], "sites_fractional": [["Ga", 0.0002, 0.4992, 0.5917], ["Ga", 0.1693, 0.8263, 0.5874], ["Ga", 0.0031, 0.9979, 0.5862], ["Ga", 0.1658, 0.3267, 0.5946], ["Ga", 0.3308, 0.6599, 0.5913], ["Ga", 0.3287, 0.1604, 0.5841], ["Ga", 0.502, 0.5046, 0.5888], ["Ga", 0.6662, 0.8408, 0.5924], ["Ga", 0.5014, 0.0004, 0.5787], ["Ga", 0.658, 0.3312, 0.5902], ["Ga", 0.8309, 0.6642, 0.5807], ["Ga", 0.8356, 0.1718, 0.5916], ["N", 0.1669, 0.6608, 0.5753], ["N", 0.3311, 0.9935, 0.5724], ["N", 0.1645, 0.1653, 0.5739], ["N", 0.3314, 0.4964, 0.5765], ["N", 0.4981, 0.8299, 0.5755], ["N", 0.4958, 0.333, 0.5747], ["N", 0.6683, 0.6754, 0.5753], ["N", 0.8341, 0.0018, 0.5771], ["N", 0.6688, 0.1697, 0.5752], ["N", 0.829, 0.4949, 0.5757], ["N", 0.0019, 0.829, 0.5738], ["N", 0.0016, 0.3347, 0.5771], ["Ga", 0.1668, 0.6648, 0.5345], ["Ga", 0.3313, 0.999, 0.5317], ["Ga", 0.166, 0.1685, 0.5336], ["Ga", 0.3314, 0.4982, 0.5354], ["Ga", 0.4992, 0.8292, 0.5336], ["Ga", 0.5003, 0.3343, 0.5339], ["Ga", 0.6648, 0.6678, 0.5335], ["Ga", 0.8327, 0.0005, 0.535], ["Ga", 0.6704, 0.17, 0.5334], ["Ga", 0.8338, 0.4974, 0.5338], ["Ga", 0.0017, 0.8343, 0.5326], ["Ga", 0.0016, 0.3338, 0.5358], ["N", 0.0, 0.5, 0.5206], ["N", 0.1667, 0.8333, 0.5206], ["N", 0.0, 0.0, 0.5206], ["N", 0.1667, 0.3333, 0.5206], ["N", 0.3333, 0.6667, 0.5206], ["N", 0.3333, 0.1667, 0.5206], ["N", 0.5, 0.5, 0.5206], ["N", 0.6667, 0.8333, 0.5206], ["N", 0.5, 0.0, 0.5206], ["N", 0.6667, 0.3333, 0.5206], ["N", 0.8333, 0.6667, 0.5206], ["N", 0.8333, 0.1667, 0.5206], ["Ga", 0.0, 0.5, 0.4796], ["Ga", 0.1667, 0.8333, 0.4796], ["Ga", 0.0, 0.0, 0.4796], ["Ga", 0.1667, 0.3333, 0.4796], ["Ga", 0.3333, 0.6667, 0.4796], ["Ga", 0.3333, 0.1667, 0.4796], ["Ga", 0.5, 0.5, 0.4796], ["Ga", 0.6667, 0.8333, 0.4796], ["Ga", 0.5, 0.0, 0.4796], ["Ga", 0.6667, 0.3333, 0.4796], ["Ga", 0.8333, 0.6667, 0.4796], ["Ga", 0.8333, 0.1667, 0.4796], ["N", 0.1667, 0.6667, 0.4661], ["N", 0.3333, 1.0, 0.4661], ["N", 0.1667, 0.1667, 0.4661], ["N", 0.3333, 0.5, 0.4661], ["N", 0.5, 0.8333, 0.4661], ["N", 0.5, 0.3333, 0.4661], ["N", 0.6667, 0.6667, 0.4661], ["N", 0.8333, 1.0, 0.4661], ["N", 0.6667, 0.1667, 0.4661], ["N", 0.8333, 0.5, 0.4661], ["N", 0.0, 0.8333, 0.4661], ["N", 1.0, 0.3333, 0.4661], ["Ga", 0.1667, 0.6667, 0.4251], ["Ga", 0.3333, 1.0, 0.4251], ["Ga", 0.1667, 0.1667, 0.4251], ["Ga", 0.3333, 0.5, 0.4251], ["Ga", 0.5, 0.8333, 0.4251], ["Ga", 0.5, 0.3333, 0.4251], ["Ga", 0.6667, 0.6667, 0.4251], ["Ga", 0.8333, 1.0, 0.4251], ["Ga", 0.6667, 0.1667, 0.4251], ["Ga", 0.8333, 0.5, 0.4251], ["Ga", 0.0, 0.8333, 0.4251], ["Ga", 1.0, 0.3333, 0.4251], ["N", 0.0, 0.5, 0.4117], ["N", 0.1667, 0.8333, 0.4117], ["N", 0.0, 0.0, 0.4117], ["N", 0.1667, 0.3333, 0.4117], ["N", 0.3333, 0.6667, 0.4117], ["N", 0.3333, 0.1667, 0.4117], ["N", 0.5, 0.5, 0.4117], ["N", 0.6667, 0.8333, 0.4117], ["N", 0.5, 0.0, 0.4117], ["N", 0.6667, 0.3333, 0.4117], ["N", 0.8333, 0.6667, 0.4117], ["N", 0.8333, 0.1667, 0.4117], ["Ga", 0.0, 0.5, 0.3706], ["Ga", 0.1667, 0.8333, 0.3706], ["Ga", 0.0, 0.0, 0.3706], ["Ga", 0.1667, 0.3333, 0.3706], ["Ga", 0.3333, 0.6667, 0.3706], ["Ga", 0.3333, 0.1667, 0.3706], ["Ga", 0.5, 0.5, 0.3706], ["Ga", 0.6667, 0.8333, 0.3706], ["Ga", 0.5, 0.0, 0.3706], ["Ga", 0.6667, 0.3333, 0.3706], ["Ga", 0.8333, 0.6667, 0.3706], ["Ga", 0.8333, 0.1667, 0.3706], ["N", 0.1667, 0.6667, 0.3572], ["N", 0.3333, 1.0, 0.3572], ["N", 0.1667, 0.1667, 0.3572], ["N", 0.3333, 0.5, 0.3572], ["N", 0.5, 0.8333, 0.3572], ["N", 0.5, 0.3333, 0.3572], ["N", 0.6667, 0.6667, 0.3572], ["N", 0.8333, 1.0, 0.3572], ["N", 0.6667, 0.1667, 0.3572], ["N", 0.8333, 0.5, 0.3572], ["N", 0.0, 0.8333, 0.3572], ["N", 1.0, 0.3333, 0.3572], ["H", 0.3333, 1.0, 0.3358], ["H", 0.1667, 0.1667, 0.3358], ["H", 0.3333, 0.5, 0.3358], ["H", 0.5, 0.8333, 0.3358], ["H", 0.6667, 0.6667, 0.3358], ["H", 0.6667, 0.1667, 0.3358], ["H", 0.8333, 0.5, 0.3358], ["H", 0.0, 0.8333, 0.3358], ["H", 1.0, 0.3333, 0.3358], ["Ga", 0.0093, 0.5014, 0.0039], ["Ga", 0.145, 0.8198, 0.9994], ["Ga", 0.9934, 0.9998, 0.9958], ["Ga", 0.1745, 0.3354, 0.0008], ["Ga", 0.3413, 0.6718, 0.0031], ["Ga", 0.3284, 0.1541, 0.9996], ["Ga", 0.5187, 0.4964, 0.0016], ["Ga", 0.6694, 0.829, 0.9987], ["Ga", 0.5068, 0.0053, 0.9992], ["Ga", 0.6708, 0.3525, 0.0022], ["Ga", 0.8231, 0.6524, 1.0], ["Ga", 0.8349, 0.1815, 0.9968], ["N", 0.1727, 0.6698, 0.0151], ["N", 0.3276, 0.9873, 0.0121], ["N", 0.164, 0.1623, 0.0112], ["N", 0.3449, 0.5013, 0.0129], ["N", 0.5082, 0.8391, 0.0129], ["N", 0.4912, 0.3214, 0.0151], ["N", 0.6687, 0.6688, 0.0153], ["N", 0.8307, 0.0072, 0.0102], ["N", 0.6682, 0.178, 0.0124], ["N", 0.8442, 0.5027, 0.0155], ["N", 0.9857, 0.8324, 0.0133], ["N", 0.0056, 0.3309, 0.0139], ["Ga", 0.1677, 0.6682, 0.0555], ["Ga", 0.3326, 0.9977, 0.0537], ["Ga", 0.1658, 0.1651, 0.0537], ["Ga", 0.335, 0.4998, 0.0547], ["Ga", 0.5022, 0.8349, 0.0544], ["Ga", 0.4981, 0.3312, 0.0556], ["Ga", 0.6674, 0.668, 0.0555], ["Ga", 0.8336, 0.0013, 0.0528], ["Ga", 0.6673, 0.168, 0.054], ["Ga", 0.8348, 0.501, 0.0559], ["Ga", 0.9978, 0.8338, 0.0541], ["Ga", 0.9999, 0.3316, 0.0549], ["N", 0.0, 0.5, 0.0679], ["N", 0.1667, 0.8333, 0.0679], ["N", 0.0, 0.0, 0.0679], ["N", 0.1667, 0.3333, 0.0679], ["N", 0.3333, 0.6667, 0.0679], ["N", 0.3333, 0.1667, 0.0679], ["N", 0.5, 0.5, 0.0679], ["N", 0.6667, 0.8333, 0.0679], ["N", 0.5, 0.0, 0.0679], ["N", 0.6667, 0.3333, 0.0679], ["N", 0.8333, 0.6667, 0.0679], ["N", 0.8333, 0.1667, 0.0679], ["Ga", 0.0, 0.5, 0.109], ["Ga", 0.1667, 0.8333, 0.109], ["Ga", 0.0, 0.0, 0.109], ["Ga", 0.1667, 0.3333, 0.109], ["Ga", 0.3333, 0.6667, 0.109], ["Ga", 0.3333, 0.1667, 0.109], ["Ga", 0.5, 0.5, 0.109], ["Ga", 0.6667, 0.8333, 0.109], ["Ga", 0.5, 0.0, 0.109], ["Ga", 0.6667, 0.3333, 0.109], ["Ga", 0.8333, 0.6667, 0.109], ["Ga", 0.8333, 0.1667, 0.109], ["N", 0.1667, 0.6667, 0.1224], ["N", 0.3333, 1.0, 0.1224], ["N", 0.1667, 0.1667, 0.1224], ["N", 0.3333, 0.5, 0.1224], ["N", 0.5, 0.8333, 0.1224], ["N", 0.5, 0.3333, 0.1224], ["N", 0.6667, 0.6667, 0.1224], ["N", 0.8333, 1.0, 0.1224], ["N", 0.6667, 0.1667, 0.1224], ["N", 0.8333, 0.5, 0.1224], ["N", 0.0, 0.8333, 0.1224], ["N", 1.0, 0.3333, 0.1224], ["Ga", 0.1667, 0.6667, 0.1634], ["Ga", 0.3333, 1.0, 0.1634], ["Ga", 0.1667, 0.1667, 0.1634], ["Ga", 0.3333, 0.5, 0.1634], ["Ga", 0.5, 0.8333, 0.1634], ["Ga", 0.5, 0.3333, 0.1634], ["Ga", 0.6667, 0.6667, 0.1634], ["Ga", 0.8333, 1.0, 0.1634], ["Ga", 0.6667, 0.1667, 0.1634], ["Ga", 0.8333, 0.5, 0.1634], ["Ga", 0.0, 0.8333, 0.1634], ["Ga", 1.0, 0.3333, 0.1634], ["N", 0.0, 0.5, 0.1769], ["N", 0.1667, 0.8333, 0.1769], ["N", 0.0, 0.0, 0.1769], ["N", 0.1667, 0.3333, 0.1769], ["N", 0.3333, 0.6667, 0.1769], ["N", 0.3333, 0.1667, 0.1769], ["N", 0.5, 0.5, 0.1769], ["N", 0.6667, 0.8333, 0.1769], ["N", 0.5, 0.0, 0.1769], ["N", 0.6667, 0.3333, 0.1769], ["N", 0.8333, 0.6667, 0.1769], ["N", 0.8333, 0.1667, 0.1769], ["Ga", 0.0, 0.5, 0.2179], ["Ga", 0.1667, 0.8333, 0.2179], ["Ga", 0.0, 0.0, 0.2179], ["Ga", 0.1667, 0.3333, 0.2179], ["Ga", 0.3333, 0.6667, 0.2179], ["Ga", 0.3333, 0.1667, 0.2179], ["Ga", 0.5, 0.5, 0.2179], ["Ga", 0.6667, 0.8333, 0.2179], ["Ga", 0.5, 0.0, 0.2179], ["Ga", 0.6667, 0.3333, 0.2179], ["Ga", 0.8333, 0.6667, 0.2179], ["Ga", 0.8333, 0.1667, 0.2179], ["N", 0.1667, 0.6667, 0.2313], ["N", 0.3333, 1.0, 0.2313], ["N", 0.1667, 0.1667, 0.2313], ["N", 0.3333, 0.5, 0.2313], ["N", 0.5, 0.8333, 0.2313], ["N", 0.5, 0.3333, 0.2313], ["N", 0.6667, 0.6667, 0.2313], ["N", 0.8333, 1.0, 0.2313], ["N", 0.6667, 0.1667, 0.2313], ["N", 0.8333, 0.5, 0.2313], ["N", 0.0, 0.8333, 0.2313], ["N", 1.0, 0.3333, 0.2313], ["H", 0.3333, 1.0, 0.2527], ["H", 0.1667, 0.1667, 0.2527], ["H", 0.3333, 0.5, 0.2527], ["H", 0.5, 0.8333, 0.2527], ["H", 0.6667, 0.6667, 0.2527], ["H", 0.6667, 0.1667, 0.2527], ["H", 0.8333, 0.5, 0.2527], ["H", 0.0, 0.8333, 0.2527], ["H", 1.0, 0.3333, 0.2527], ["N", 0.1699, 0.831, 0.6283], ["O", 0.4119, 0.7238, 0.7513], ["O", 0.7713, 0.4117, 0.8349], ["O", 0.6758, 0.0248, 0.7632], ["O", 0.824, 0.1788, 0.63], ["O", 0.4427, 0.9307, 0.7978], ["O", 0.9424, 0.2731, 0.7406], ["O", 0.9573, 0.6528, 0.9019], ["O", 0.6029, 0.4446, 0.7989], ["Si", 0.4854, 0.8801, 0.877], ["La", 0.9128, 0.7837, 0.9349], ["O", 0.0282, 0.9736, 0.6243], ["Si", 0.479, 0.4555, 0.8152], ["O", 0.1667, 0.5363, 0.9208], ["N", 0.3496, 0.521, 0.8914], ["La", 0.5081, 0.5734, 0.9337], ["O", 0.1657, 0.6906, 0.7333], ["La", 0.7236, 0.8757, 0.8463], ["La", 0.9399, 0.0814, 0.656], ["O", 0.9652, 0.7758, 0.8209], ["N", 0.1659, 0.2997, 0.6333], ["O", 0.5422, 0.5283, 0.6262], ["La", 0.1631, 0.815, 0.8712], ["Si", 0.2424, 0.3441, 0.7937], ["La", 0.9305, 0.4871, 0.7472], ["O", 0.2035, 0.3789, 0.9603], ["N", 0.3739, 0.7876, 0.6942], ["N", 0.1128, 0.3612, 0.808], ["O", 0.8086, 0.1406, 0.6935], ["La", 0.7391, 0.2131, 0.8648], ["O", 0.7605, 0.3372, 0.7808], ["La", 0.6095, 0.6829, 0.7599], ["N", 0.3979, 0.5052, 0.7909], ["Si", 0.0457, 0.6805, 0.6441], ["La", 0.7673, 0.3118, 0.6611], ["O", 0.1936, 0.0324, 0.6697], ["O", 0.959, 0.0217, 0.8225], ["N", 0.677, 0.0518, 0.8221], ["La", 0.2171, 0.8925, 0.707], ["N", 0.6655, 0.4919, 0.9712], ["O", 0.0971, 0.662, 0.7945], ["N", 0.8709, 0.6645, 0.7668], ["La", 0.4564, 0.9038, 0.6505], ["O", 0.3321, 0.658, 0.9632], ["O", 0.2369, 0.9951, 0.9051], ["Si", 0.9546, 0.2639, 0.707], ["N", 0.4785, 0.745, 0.8565], ["O", 0.1597, 0.5867, 0.8676], ["N", 0.6003, 0.7951, 0.7996], ["La", 0.763, 0.5638, 0.8689], ["O", 0.8385, 0.8414, 0.6732], ["La", 0.2988, 0.8944, 0.9418], ["O", 0.9761, 0.408, 0.6931], ["O", 0.5518, 0.0963, 0.6763], ["Si", 0.6083, 0.9459, 0.7923], ["O", 0.1906, 0.2027, 0.8795], ["Si", 0.1904, 0.5177, 0.9538], ["Si", 0.9388, 0.8268, 0.752], ["La", 0.3005, 0.3381, 0.7216], ["O", 0.6484, 0.866, 0.6302], ["N", 0.6941, 0.3459, 0.898], ["O", 0.077, 0.2353, 0.6954], ["O", 0.3097, 0.1032, 0.6214], ["Si", 0.0052, 0.7343, 0.7906], ["O", 0.3322, 0.1343, 0.9609], ["La", 0.3777, 0.1951, 0.865], ["O", 0.9836, 0.009, 0.9558], ["O", 0.8235, 0.2179, 0.9584], ["N", 0.5336, 0.5198, 0.8474], ["N", 0.4329, 0.9811, 0.8572], ["La", 0.1927, 0.181, 0.9279], ["O", 0.4298, 0.3366, 0.92], ["La", 0.5964, 0.1076, 0.7242], ["O", 0.9406, 0.2869, 0.8891], ["Si", 0.6215, 0.437, 0.7122], ["O", 0.8561, 0.9081, 0.7572], ["O", 0.0884, 0.8904, 0.7714], ["O", 0.717, 0.3643, 0.7198], ["Si", 0.3051, 0.6797, 0.724], ["O", 0.2504, 0.5146, 0.7187], ["La", 0.7219, 0.0039, 0.9358], ["O", 0.5393, 0.4615, 0.7383], ["La", 0.9362, 0.1413, 0.78], ["O", 0.0466, 0.4986, 0.9662], ["La", 0.1288, 0.3471, 0.8581], ["N", 0.0756, 0.7805, 0.9619], ["O", 0.4903, 0.3124, 0.6947], ["La", 0.1908, 0.4847, 0.6623], ["N", 0.6533, 0.9857, 0.8885], ["Si", 0.0224, 0.9332, 0.8364], ["O", 0.3889, 0.4779, 0.6768], ["O", 0.6233, 0.3138, 0.6275], ["La", 0.4096, 0.3116, 0.6493], ["La", 0.3194, 0.6661, 0.801], ["O", 0.9694, 0.8233, 0.7186], ["O", 0.3301, 0.296, 0.8198], ["La", 0.3117, 0.0983, 0.7832], ["Si", 0.2722, 0.6194, 0.8929], ["O", 0.1915, 0.0006, 0.8357], ["Si", 0.17, 0.9833, 0.6375], ["N", 0.7181, 0.5908, 0.695], ["N", 0.3513, 0.7921, 0.9014], ["Si", 0.673, 0.3452, 0.8069], ["N", 0.1967, 0.2226, 0.7682], ["O", 0.9532, 0.8708, 0.867], ["N", 0.5225, 0.1941, 0.8185], ["O", 0.5296, 0.0168, 0.9598], ["N", 0.6435, 0.6714, 0.8949], ["La", 0.915, 0.43, 0.9216], ["La", 0.5643, 0.268, 0.9404], ["Si", 0.8758, 0.7339, 0.6893], ["O", 0.3736, 0.0601, 0.7394], ["O", 0.6717, 0.7954, 0.9599], ["O", 0.3413, 0.6725, 0.6298], ["Si", 0.4994, 0.6128, 0.8719], ["La", 0.5889, 0.6777, 0.6628], ["N", 0.9935, 0.5246, 0.6309], ["Si", 0.5135, 0.0407, 0.8257], ["N", 0.0021, 0.7108, 0.6747]]}, "structure_after_r2scan": {"lattice_angstrom": [[9.567, 5.524, 0.0], [-9.567, 5.524, 0.0], [0.0, 0.0, 47.675]], "sites_fractional": [["Ga", 0.0005, 0.5015, 0.5918], ["Ga", 0.1685, 0.8274, 0.5887], ["Ga", 0.0031, 1.0, 0.5865], ["Ga", 0.1668, 0.3295, 0.5949], ["Ga", 0.3312, 0.6631, 0.591], ["Ga", 0.3284, 0.1618, 0.5845], ["Ga", 0.502, 0.5063, 0.59], ["Ga", 0.6681, 0.8411, 0.5929], ["Ga", 0.501, 0.0009, 0.5796], ["Ga", 0.6578, 0.3305, 0.5905], ["Ga", 0.8313, 0.6649, 0.5818], ["Ga", 0.835, 0.1743, 0.592], ["N", 0.1665, 0.6637, 0.5753], ["N", 0.3307, 0.9938, 0.5728], ["N", 0.1648, 0.1666, 0.5738], ["N", 0.3331, 0.4994, 0.5765], ["N", 0.5007, 0.832, 0.5756], ["N", 0.4959, 0.3344, 0.5752], ["N", 0.6685, 0.6752, 0.5756], ["N", 0.8347, 0.0041, 0.5771], ["N", 0.668, 0.1698, 0.575], ["N", 0.8284, 0.4953, 0.5756], ["N", 0.0017, 0.8303, 0.5742], ["N", 0.0015, 0.3367, 0.5771], ["Ga", 0.1667, 0.6653, 0.5348], ["Ga", 0.3312, 0.9988, 0.5323], ["Ga", 0.166, 0.1687, 0.5338], ["Ga", 0.3318, 0.4985, 0.5357], ["Ga", 0.4996, 0.8297, 0.534], ["Ga", 0.5003, 0.3348, 0.5344], ["Ga", 0.6649, 0.6679, 0.5341], ["Ga", 0.8328, 0.001, 0.5354], ["Ga", 0.6702, 0.1698, 0.5337], ["Ga", 0.8336, 0.4976, 0.5342], ["Ga", 0.0016, 0.8343, 0.5332], ["Ga", 0.0017, 0.3342, 0.5361], ["N", 0.0, 0.5, 0.5206], ["N", 0.1667, 0.8333, 0.5206], ["N", 0.0, 0.0, 0.5206], ["N", 0.1667, 0.3333, 0.5206], ["N", 0.3333, 0.6667, 0.5206], ["N", 0.3333, 0.1667, 0.5206], ["N", 0.5, 0.5, 0.5206], ["N", 0.6667, 0.8333, 0.5206], ["N", 0.5, 0.0, 0.5206], ["N", 0.6667, 0.3333, 0.5206], ["N", 0.8333, 0.6667, 0.5206], ["N", 0.8333, 0.1667, 0.5206], ["Ga", 0.0, 0.5, 0.4796], ["Ga", 0.1667, 0.8333, 0.4796], ["Ga", 0.0, 0.0, 0.4796], ["Ga", 0.1667, 0.3333, 0.4796], ["Ga", 0.3333, 0.6667, 0.4796], ["Ga", 0.3333, 0.1667, 0.4796], ["Ga", 0.5, 0.5, 0.4796], ["Ga", 0.6667, 0.8333, 0.4796], ["Ga", 0.5, 0.0, 0.4796], ["Ga", 0.6667, 0.3333, 0.4796], ["Ga", 0.8333, 0.6667, 0.4796], ["Ga", 0.8333, 0.1667, 0.4796], ["N", 0.1667, 0.6667, 0.4661], ["N", 0.3333, 1.0, 0.4661], ["N", 0.1667, 0.1667, 0.4661], ["N", 0.3333, 0.5, 0.4661], ["N", 0.5, 0.8333, 0.4661], ["N", 0.5, 0.3333, 0.4661], ["N", 0.6667, 0.6667, 0.4661], ["N", 0.8333, 1.0, 0.4661], ["N", 0.6667, 0.1667, 0.4661], ["N", 0.8333, 0.5, 0.4661], ["N", 0.0, 0.8333, 0.4661], ["N", 1.0, 0.3333, 0.4661], ["Ga", 0.1667, 0.6667, 0.4251], ["Ga", 0.3333, 1.0, 0.4251], ["Ga", 0.1667, 0.1667, 0.4251], ["Ga", 0.3333, 0.5, 0.4251], ["Ga", 0.5, 0.8333, 0.4251], ["Ga", 0.5, 0.3333, 0.4251], ["Ga", 0.6667, 0.6667, 0.4251], ["Ga", 0.8333, 1.0, 0.4251], ["Ga", 0.6667, 0.1667, 0.4251], ["Ga", 0.8333, 0.5, 0.4251], ["Ga", 0.0, 0.8333, 0.4251], ["Ga", 1.0, 0.3333, 0.4251], ["N", 0.0, 0.5, 0.4117], ["N", 0.1667, 0.8333, 0.4117], ["N", 0.0, 0.0, 0.4117], ["N", 0.1667, 0.3333, 0.4117], ["N", 0.3333, 0.6667, 0.4117], ["N", 0.3333, 0.1667, 0.4117], ["N", 0.5, 0.5, 0.4117], ["N", 0.6667, 0.8333, 0.4117], ["N", 0.5, 0.0, 0.4117], ["N", 0.6667, 0.3333, 0.4117], ["N", 0.8333, 0.6667, 0.4117], ["N", 0.8333, 0.1667, 0.4117], ["Ga", 0.0, 0.5, 0.3706], ["Ga", 0.1667, 0.8333, 0.3706], ["Ga", 0.0, 0.0, 0.3706], ["Ga", 0.1667, 0.3333, 0.3706], ["Ga", 0.3333, 0.6667, 0.3706], ["Ga", 0.3333, 0.1667, 0.3706], ["Ga", 0.5, 0.5, 0.3706], ["Ga", 0.6667, 0.8333, 0.3706], ["Ga", 0.5, 0.0, 0.3706], ["Ga", 0.6667, 0.3333, 0.3706], ["Ga", 0.8333, 0.6667, 0.3706], ["Ga", 0.8333, 0.1667, 0.3706], ["N", 0.1667, 0.6667, 0.3572], ["N", 0.3333, 1.0, 0.3572], ["N", 0.1667, 0.1667, 0.3572], ["N", 0.3333, 0.5, 0.3572], ["N", 0.5, 0.8333, 0.3572], ["N", 0.5, 0.3333, 0.3572], ["N", 0.6667, 0.6667, 0.3572], ["N", 0.8333, 1.0, 0.3572], ["N", 0.6667, 0.1667, 0.3572], ["N", 0.8333, 0.5, 0.3572], ["N", 0.0, 0.8333, 0.3572], ["N", 1.0, 0.3333, 0.3572], ["H", 0.3333, 1.0, 0.3358], ["H", 0.1667, 0.1667, 0.3358], ["H", 0.3333, 0.5, 0.3358], ["H", 0.5, 0.8333, 0.3358], ["H", 0.6667, 0.6667, 0.3358], ["H", 0.6667, 0.1667, 0.3358], ["H", 0.8333, 0.5, 0.3358], ["H", 0.0, 0.8333, 0.3358], ["H", 1.0, 0.3333, 0.3358], ["Ga", 0.0085, 0.4999, 0.0033], ["Ga", 0.1377, 0.8175, 0.0], ["Ga", 0.9919, 0.0011, 0.9953], ["Ga", 0.1754, 0.3367, 0.0004], ["Ga", 0.3412, 0.6711, 0.0033], ["Ga", 0.3285, 0.1547, 0.9993], ["Ga", 0.5201, 0.494, 0.0012], ["Ga", 0.6683, 0.8261, 0.9987], ["Ga", 0.5044, 0.0037, 0.9992], ["Ga", 0.6679, 0.3519, 0.0011], ["Ga", 0.8375, 0.6598, 0.9958], ["Ga", 0.8322, 0.1811, 0.9969], ["N", 0.1714, 0.6688, 0.015], ["N", 0.3246, 0.9854, 0.0119], ["N", 0.1641, 0.1638, 0.0111], ["N", 0.3459, 0.5015, 0.0129], ["N", 0.5079, 0.8383, 0.0132], ["N", 0.4898, 0.3196, 0.0157], ["N", 0.6749, 0.667, 0.0139], ["N", 0.8284, 0.0066, 0.0103], ["N", 0.6656, 0.1771, 0.0124], ["N", 0.844, 0.5037, 0.0141], ["N", 0.9865, 0.8381, 0.0141], ["N", 0.0052, 0.3299, 0.0138], ["Ga", 0.1673, 0.6681, 0.0552], ["Ga", 0.3321, 0.9974, 0.0534], ["Ga", 0.1656, 0.165, 0.0533], ["Ga", 0.3353, 0.4996, 0.0544], ["Ga", 0.5024, 0.8352, 0.0543], ["Ga", 0.4981, 0.3311, 0.0556], ["Ga", 0.6687, 0.6678, 0.0543], ["Ga", 0.8335, 0.0014, 0.0525], ["Ga", 0.6669, 0.1683, 0.0537], ["Ga", 0.8347, 0.5018, 0.0548], ["Ga", 0.9969, 0.834, 0.0542], ["Ga", 0.9999, 0.3315, 0.0546], ["N", 0.0, 0.5, 0.0679], ["N", 0.1667, 0.8333, 0.0679], ["N", 0.0, 0.0, 0.0679], ["N", 0.1667, 0.3333, 0.0679], ["N", 0.3333, 0.6667, 0.0679], ["N", 0.3333, 0.1667, 0.0679], ["N", 0.5, 0.5, 0.0679], ["N", 0.6667, 0.8333, 0.0679], ["N", 0.5, 0.0, 0.0679], ["N", 0.6667, 0.3333, 0.0679], ["N", 0.8333, 0.6667, 0.0679], ["N", 0.8333, 0.1667, 0.0679], ["Ga", 0.0, 0.5, 0.109], ["Ga", 0.1667, 0.8333, 0.109], ["Ga", 0.0, 0.0, 0.109], ["Ga", 0.1667, 0.3333, 0.109], ["Ga", 0.3333, 0.6667, 0.109], ["Ga", 0.3333, 0.1667, 0.109], ["Ga", 0.5, 0.5, 0.109], ["Ga", 0.6667, 0.8333, 0.109], ["Ga", 0.5, 0.0, 0.109], ["Ga", 0.6667, 0.3333, 0.109], ["Ga", 0.8333, 0.6667, 0.109], ["Ga", 0.8333, 0.1667, 0.109], ["N", 0.1667, 0.6667, 0.1224], ["N", 0.3333, 1.0, 0.1224], ["N", 0.1667, 0.1667, 0.1224], ["N", 0.3333, 0.5, 0.1224], ["N", 0.5, 0.8333, 0.1224], ["N", 0.5, 0.3333, 0.1224], ["N", 0.6667, 0.6667, 0.1224], ["N", 0.8333, 1.0, 0.1224], ["N", 0.6667, 0.1667, 0.1224], ["N", 0.8333, 0.5, 0.1224], ["N", 0.0, 0.8333, 0.1224], ["N", 1.0, 0.3333, 0.1224], ["Ga", 0.1667, 0.6667, 0.1634], ["Ga", 0.3333, 1.0, 0.1634], ["Ga", 0.1667, 0.1667, 0.1634], ["Ga", 0.3333, 0.5, 0.1634], ["Ga", 0.5, 0.8333, 0.1634], ["Ga", 0.5, 0.3333, 0.1634], ["Ga", 0.6667, 0.6667, 0.1634], ["Ga", 0.8333, 1.0, 0.1634], ["Ga", 0.6667, 0.1667, 0.1634], ["Ga", 0.8333, 0.5, 0.1634], ["Ga", 0.0, 0.8333, 0.1634], ["Ga", 1.0, 0.3333, 0.1634], ["N", 0.0, 0.5, 0.1769], ["N", 0.1667, 0.8333, 0.1769], ["N", 0.0, 0.0, 0.1769], ["N", 0.1667, 0.3333, 0.1769], ["N", 0.3333, 0.6667, 0.1769], ["N", 0.3333, 0.1667, 0.1769], ["N", 0.5, 0.5, 0.1769], ["N", 0.6667, 0.8333, 0.1769], ["N", 0.5, 0.0, 0.1769], ["N", 0.6667, 0.3333, 0.1769], ["N", 0.8333, 0.6667, 0.1769], ["N", 0.8333, 0.1667, 0.1769], ["Ga", 0.0, 0.5, 0.2179], ["Ga", 0.1667, 0.8333, 0.2179], ["Ga", 0.0, 0.0, 0.2179], ["Ga", 0.1667, 0.3333, 0.2179], ["Ga", 0.3333, 0.6667, 0.2179], ["Ga", 0.3333, 0.1667, 0.2179], ["Ga", 0.5, 0.5, 0.2179], ["Ga", 0.6667, 0.8333, 0.2179], ["Ga", 0.5, 0.0, 0.2179], ["Ga", 0.6667, 0.3333, 0.2179], ["Ga", 0.8333, 0.6667, 0.2179], ["Ga", 0.8333, 0.1667, 0.2179], ["N", 0.1667, 0.6667, 0.2313], ["N", 0.3333, 1.0, 0.2313], ["N", 0.1667, 0.1667, 0.2313], ["N", 0.3333, 0.5, 0.2313], ["N", 0.5, 0.8333, 0.2313], ["N", 0.5, 0.3333, 0.2313], ["N", 0.6667, 0.6667, 0.2313], ["N", 0.8333, 1.0, 0.2313], ["N", 0.6667, 0.1667, 0.2313], ["N", 0.8333, 0.5, 0.2313], ["N", 0.0, 0.8333, 0.2313], ["N", 1.0, 0.3333, 0.2313], ["H", 0.3333, 1.0, 0.2527], ["H", 0.1667, 0.1667, 0.2527], ["H", 0.3333, 0.5, 0.2527], ["H", 0.5, 0.8333, 0.2527], ["H", 0.6667, 0.6667, 0.2527], ["H", 0.6667, 0.1667, 0.2527], ["H", 0.8333, 0.5, 0.2527], ["H", 0.0, 0.8333, 0.2527], ["H", 1.0, 0.3333, 0.2527], ["N", 0.1624, 0.8333, 0.6294], ["O", 0.4414, 0.7221, 0.7484], ["O", 0.7892, 0.4153, 0.8314], ["O", 0.6851, 0.0349, 0.7637], ["O", 0.8202, 0.1853, 0.6301], ["O", 0.4522, 0.9379, 0.7979], ["O", 0.934, 0.2803, 0.7399], ["O", 0.9634, 0.6516, 0.8981], ["O", 0.6169, 0.4601, 0.8003], ["Si", 0.4952, 0.8906, 0.8779], ["La", 0.9332, 0.8115, 0.9261], ["O", 0.028, 0.981, 0.6245], ["Si", 0.4853, 0.4624, 0.8157], ["O", 0.173, 0.5524, 0.921], ["N", 0.3632, 0.5319, 0.8949], ["La", 0.5288, 0.5704, 0.9344], ["O", 0.2117, 0.7244, 0.7312], ["La", 0.7291, 0.8794, 0.8456], ["La", 0.9428, 0.0934, 0.656], ["O", 0.978, 0.7724, 0.8213], ["N", 0.1691, 0.3059, 0.6332], ["O", 0.5413, 0.5297, 0.6275], ["La", 0.1722, 0.817, 0.8706], ["Si", 0.2488, 0.3491, 0.7939], ["La", 0.9781, 0.5191, 0.7448], ["O", 0.2133, 0.383, 0.9595], ["N", 0.3947, 0.7464, 0.6893], ["N", 0.1214, 0.3688, 0.8083], ["O", 0.8051, 0.1674, 0.692], ["La", 0.7502, 0.2204, 0.8647], ["O", 0.7448, 0.3322, 0.776], ["La", 0.6345, 0.6749, 0.7614], ["N", 0.4066, 0.5072, 0.7903], ["Si", 0.0377, 0.6833, 0.645], ["La", 0.7842, 0.348, 0.662], ["O", 0.1945, 0.0402, 0.67], ["O", 0.9618, 0.0146, 0.8202], ["N", 0.6865, 0.0583, 0.822], ["La", 0.2708, 0.9339, 0.7071], ["N", 0.6468, 0.47, 0.9698], ["O", 0.1047, 0.6623, 0.7907], ["N", 0.886, 0.6776, 0.7651], ["La", 0.4763, 0.907, 0.6527], ["O", 0.3335, 0.6618, 0.9637], ["O", 0.1746, 0.9507, 0.9111], ["Si", 0.9567, 0.2751, 0.7064], ["N", 0.4888, 0.7513, 0.8591], ["O", 0.1804, 0.5995, 0.8674], ["N", 0.6097, 0.8001, 0.7993], ["La", 0.7718, 0.5648, 0.8659], ["O", 0.8531, 0.8634, 0.6746], ["La", 0.2808, 0.8763, 0.9439], ["O", 0.9965, 0.4253, 0.6923], ["O", 0.4929, 0.0567, 0.6858], ["Si", 0.6183, 0.9518, 0.7924], ["O", 0.1907, 0.2047, 0.8793], ["Si", 0.1966, 0.5202, 0.9532], ["Si", 0.9607, 0.8438, 0.7515], ["La", 0.2992, 0.338, 0.7243], ["O", 0.6586, 0.8633, 0.6309], ["N", 0.7022, 0.3552, 0.8962], ["O", 0.0712, 0.2322, 0.6968], ["O", 0.3085, 0.1051, 0.6214], ["Si", 0.0149, 0.7387, 0.7898], ["O", 0.3303, 0.1339, 0.9607], ["La", 0.3916, 0.2196, 0.8652], ["O", 0.9803, 0.0161, 0.9557], ["O", 0.8147, 0.217, 0.9589], ["N", 0.5304, 0.5185, 0.8488], ["N", 0.444, 0.9907, 0.8576], ["La", 0.1929, 0.1847, 0.9277], ["O", 0.4258, 0.3088, 0.9145], ["La", 0.6359, 0.1664, 0.7321], ["O", 0.9531, 0.3059, 0.8892], ["Si", 0.653, 0.4696, 0.7128], ["O", 0.8745, 0.9215, 0.7566], ["O", 0.1026, 0.8994, 0.773], ["O", 0.7647, 0.4152, 0.7194], ["Si", 0.3304, 0.6794, 0.7223], ["O", 0.2375, 0.5069, 0.7235], ["La", 0.718, 0.0005, 0.9367], ["O", 0.5395, 0.4438, 0.7375], ["La", 0.9431, 0.1465, 0.7801], ["O", 0.0509, 0.4929, 0.9661], ["La", 0.14, 0.3625, 0.8584], ["N", 0.0438, 0.7618, 0.9636], ["O", 0.5673, 0.36, 0.6872], ["La", 0.2089, 0.5002, 0.6634], ["N", 0.6622, 0.9961, 0.8899], ["Si", 0.0274, 0.9325, 0.8359], ["O", 0.3908, 0.4685, 0.6798], ["O", 0.6235, 0.3086, 0.6277], ["La", 0.413, 0.3103, 0.6503], ["La", 0.335, 0.6737, 0.797], ["O", 0.0078, 0.8539, 0.7187], ["O", 0.3372, 0.3012, 0.8197], ["La", 0.3193, 0.1069, 0.7855], ["Si", 0.2871, 0.6324, 0.894], ["O", 0.1965, 0.0036, 0.8363], ["Si", 0.1686, 0.9885, 0.6381], ["N", 0.7318, 0.6432, 0.7056], ["N", 0.3586, 0.8062, 0.9021], ["Si", 0.6802, 0.3495, 0.8049], ["N", 0.1999, 0.2259, 0.7687], ["O", 0.9504, 0.8705, 0.8659], ["N", 0.5324, 0.2029, 0.8184], ["O", 0.5181, 0.0091, 0.9599], ["N", 0.6584, 0.6746, 0.8955], ["La", 0.9178, 0.442, 0.9219], ["La", 0.5625, 0.2533, 0.9386], ["Si", 0.8914, 0.7619, 0.6924], ["O", 0.3961, 0.096, 0.7412], ["O", 0.6627, 0.7905, 0.9602], ["O", 0.3397, 0.6817, 0.6289], ["Si", 0.5095, 0.6192, 0.8739], ["La", 0.5944, 0.6786, 0.6666], ["N", 0.9883, 0.5299, 0.6305], ["Si", 0.5239, 0.0491, 0.8259], ["N", 0.9789, 0.6951, 0.6754]]}, "definitions": "The barrier for holes is the channel's valence edge less the insulator's, and that for electrons is the insulator's conduction edge less the channel's. By our own rule, the glass's valence edge passes over one filled level for every 20 anions, which in oxides usually puts it 0.2 to 0.7 eV under the highest, and with nitrogen can put it further. Its conduction edge passes over up to as many empty levels that are spread over fewer than ten atoms.", "run_times": ["r²SCAN and HSE06 on the channel's crystal (4 atoms): 11 s on 16 vCPUs (Intel Xeon).", "melt, quench and vibrations of the glass with PET-MAD, 6 runs (99 atoms): 1,996 to 2,167 s each on 4 vCPUs (AMD EPYC).", "r²SCAN relaxation of the glass in the DFT code, 6 runs (99 atoms): 148 to 774 s each on 16 vCPUs (AMD EPYC, Intel Xeon).", "levels of the glass in the DFT code, once with HSE06 and twice with dielectric-dependent PBE0, 6 runs (99 atoms): 191 to 621 s each on 16 vCPUs (AMD EPYC, Intel Xeon).", "melt and quench of the insulator on the channel with PET-MAD, 10 runs (287 atoms): 774 to 1,277 s each on 16 vCPUs (Intel Xeon).", "r²SCAN relaxation of the stack in the DFT code, 10 runs (377 atoms): 603 to 2,594 s each on 16 vCPUs (AMD EPYC, Intel Xeon)."]}